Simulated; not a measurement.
{"formula": "La2CuGaSe5", "space_group": "Cmc2_1", "property": "effective masses", "method": {"name": "r²SCAN+rVV10 without spin–orbit coupling or phonons, as the bare bands' conductivity masses, averaged over each edge's carriers at 300 K", "program": "The DFT code and BoltzTraP2 26.3.1", "known_error": "In our tests against HSE06 with spin–orbit coupling, r²SCAN's mean masses were 8% off for the electrons of 12 semiconductors and 13% off for the holes of nine, which were mostly too light."}, "notes": ["A carrier's mass is the harmonic mean over directions.", "The distance to the next band is the least at one k-point, among the states within 0.1 eV of the edge.", "The remaining notes are on the crystal's structure and ground state.", "r²SCAN+rVV10 puts Cu's and Ag's filled d levels too high, so such a compound's gap is typically 0.6 to 1.1 eV too narrow, and can close."], "values": {"electron_mass_mₑ": 0.34, "electron_masses_by_direction_mₑ": {"along a": 0.17, "along c": 0.68, "along b": 0.72}, "electron_density_of_states_mass_mₑ": 0.4, "effective_density_of_conduction_states_at_300_K_per_cm3": 6.3e+18, "conduction_bottom_at": "Γ", "distance_to_the_next_conduction_band_eV": 0.31, "hole_mass_mₑ": 0.86, "hole_masses_by_direction_mₑ": {"along b": 0.52, "along a": 1.0, "along c": 1.8}, "hole_density_of_states_mass_mₑ": 1.3, "effective_density_of_valence_states_at_300_K_per_cm3": 3.9e+19, "valence_top_at": "Γ", "distance_to_the_next_valence_band_eV": 0.0}, "structure": {"cell": {"a": 4.085, "b": 17.989, "c": 11.919}, "sites": [["La", "4a", 0, 0.1174, 0], ["La", "4a", 0, 0.1323, 0.3838], ["Cu", "4a", 0, 0.2457, 0.6018], ["Ga", "4a", 0, 0.4259, 0.2312], ["Se", "4a", 0, 0.0434, 0.6251], ["Se", "4a", 0, 0.2933, 0.0264], ["Se", "4a", 0, 0.3136, 0.3373], ["Se", "4a", 0, 0.3614, 0.6894], ["Se", "4a", 0, 0.4992, 0.903]], "relaxed_in": "r²SCAN+rVV10", "starting_structure": "a calculated one from the Alexandria database"}, "ground_state": {"method": "r²SCAN+rVV10", "program": "dft", "energy_above_hull_meV_per_atom": 43, "magnetic_order": "none"}, "run_times": {"this_property": ["r²SCAN+rVV10 single point with band energies, 6 runs (18 atoms, 81 k-points): from 21 s (bands at 28 k-points) to 2.2 min (bands at 320 k-points) on 16 vCPUs (AMD EPYC), summing to 7.4 min.", "BoltzTraP2, band interpolation and Boltzmann transport (18 atoms, 6 bands, 501 irreducible k-points): 9 s on 4 vCPUs (AMD EPYC).", "Together these used 2.0 vCPU-hours."]}}